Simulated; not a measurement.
{"formula": "Ba3Sc2MoO9", "space_group": "P-3m1", "property": "shifts of the vibrations at Γ with pressure", "method": {"name": "harmonic modes at Γ, from force constants by perturbation theory in r²SCAN, in cells with 2% less and more volume, with the shape and atoms relaxed", "program": "The DFT code, with our own scripts for the modes and their slopes", "known_error": "In our tests on 14 insulators without moments, half of 62 measured slopes, all under 10 cm⁻¹ per GPa, were met within 0.4, and nine in ten within 1.1."}, "notes": ["A Grüneisen parameter is −d ln ν/d ln V, and a slope is that times the frequency over the bulk modulus, both at zero pressure and 0 K.", "In our tests, two codes' Grüneisen parameters differed by up to 0.15 for lines above 170 cm⁻¹, and mostly by up to 0.4 for those from 90 to 150, and none under 90 was compared. For a line near 90 cm⁻¹ that pressure softens fast, they were −5.9 and −4.4.", "Polar modes are taken at their transverse frequencies.", "The remaining notes are on the crystal's structure and ground state.", "The gap in r²SCAN is typically 20 to 30% too narrow, by our tests."], "values": {"highest_mode_slope_cm-1_per_GPa": 6.8, "highest_mode_gruneisen_parameter": 1.23, "least_gruneisen_parameter_of_modes_from_50_cm-1": -0.1, "modes": [{"frequency_cm-1": 95, "symmetry": "A2u", "allowed_in": "infrared", "gruneisen_parameter": 2.9, "slope_cm-1_per_GPa": 1.9, "kinetic_energy_and_motion": "Ba 96%"}, {"frequency_cm-1": 101, "symmetry": "Eu", "allowed_in": "infrared", "gruneisen_parameter": 2.5, "slope_cm-1_per_GPa": 1.8, "kinetic_energy_and_motion": "Ba 95%"}, {"frequency_cm-1": 102, "symmetry": "A1g", "allowed_in": "Raman", "gruneisen_parameter": 2.3, "slope_cm-1_per_GPa": 1.7, "kinetic_energy_and_motion": "Ba 96%"}, {"frequency_cm-1": 103, "symmetry": "Eg", "allowed_in": "Raman", "gruneisen_parameter": 2.3, "slope_cm-1_per_GPa": 1.7, "kinetic_energy_and_motion": "Ba 97%"}, {"frequency_cm-1": 127, "symmetry": "Eu", "allowed_in": "infrared", "gruneisen_parameter": 3.9, "slope_cm-1_per_GPa": 3.5, "kinetic_energy_and_motion": "O 42%, Ba 42%"}, {"frequency_cm-1": 131, "symmetry": "A2u", "allowed_in": "infrared", "gruneisen_parameter": 3.5, "slope_cm-1_per_GPa": 3.2, "kinetic_energy_and_motion": "Ba 43%, O 38%"}, {"frequency_cm-1": 140, "symmetry": "A1u", "allowed_in": "neither Raman nor infrared", "gruneisen_parameter": -0.1, "slope_cm-1_per_GPa": -0.1, "kinetic_energy_and_motion": "O 100%"}, {"frequency_cm-1": 150, "symmetry": "Eu", "allowed_in": "infrared", "gruneisen_parameter": 2.4, "slope_cm-1_per_GPa": 2.6, "kinetic_energy_and_motion": "O 80%"}, {"frequency_cm-1": 154, "symmetry": "A2g", "allowed_in": "neither Raman nor infrared", "gruneisen_parameter": 1.0, "slope_cm-1_per_GPa": 1.1, "kinetic_energy_and_motion": "O 100%"}, {"frequency_cm-1": 156, "symmetry": "Eg", "allowed_in": "Raman", "gruneisen_parameter": 1.1, "slope_cm-1_per_GPa": 1.2, "kinetic_energy_and_motion": "O 97%"}, {"frequency_cm-1": 218, "symmetry": "Eu", "allowed_in": "infrared", "gruneisen_parameter": 1.85, "slope_cm-1_per_GPa": 2.9, "kinetic_energy_and_motion": "O 52%, Sc 42%"}, {"frequency_cm-1": 240, "symmetry": "Eu", "allowed_in": "infrared", "gruneisen_parameter": 0.74, "slope_cm-1_per_GPa": 1.3, "kinetic_energy_and_motion": "O 84%"}, {"frequency_cm-1": 244, "symmetry": "A1u", "allowed_in": "neither Raman nor infrared", "gruneisen_parameter": 0.56, "slope_cm-1_per_GPa": 1.0, "kinetic_energy_and_motion": "O 100%"}, {"frequency_cm-1": 246, "symmetry": "A2u", "allowed_in": "infrared", "gruneisen_parameter": 2.56, "slope_cm-1_per_GPa": 4.5, "kinetic_energy_and_motion": "Sc 73%, O 24%; stretches Sc–O"}, {"frequency_cm-1": 282, "symmetry": "A2u", "allowed_in": "infrared", "gruneisen_parameter": 0.72, "slope_cm-1_per_GPa": 1.4, "kinetic_energy_and_motion": "Mo 49%, O 49%"}, {"frequency_cm-1": 310, "symmetry": "Eu", "allowed_in": "infrared", "gruneisen_parameter": 0.66, "slope_cm-1_per_GPa": 1.4, "kinetic_energy_and_motion": "O 67%, Mo 31%"}, {"frequency_cm-1": 327, "symmetry": "Eg", "allowed_in": "Raman", "gruneisen_parameter": 1.79, "slope_cm-1_per_GPa": 4.2, "kinetic_energy_and_motion": "Sc 93%; stretches Sc–O"}, {"frequency_cm-1": 348, "symmetry": "A1g", "allowed_in": "Raman", "gruneisen_parameter": 1.21, "slope_cm-1_per_GPa": 3.0, "kinetic_energy_and_motion": "Sc 86%"}, {"frequency_cm-1": 367, "symmetry": "Eu", "allowed_in": "infrared", "gruneisen_parameter": 0.39, "slope_cm-1_per_GPa": 1.0, "kinetic_energy_and_motion": "O 67%, Mo 24%"}, {"frequency_cm-1": 418, "symmetry": "Eg", "allowed_in": "Raman", "gruneisen_parameter": 0.49, "slope_cm-1_per_GPa": 1.4, "kinetic_energy_and_motion": "O 99%"}, {"frequency_cm-1": 420, "symmetry": "A2u", "allowed_in": "infrared", "gruneisen_parameter": 0.52, "slope_cm-1_per_GPa": 1.5, "kinetic_energy_and_motion": "O 82%"}, {"frequency_cm-1": 444, "symmetry": "A1g", "allowed_in": "Raman", "gruneisen_parameter": 0.44, "slope_cm-1_per_GPa": 1.4, "kinetic_energy_and_motion": "O 89%"}, {"frequency_cm-1": 523, "symmetry": "Eu", "allowed_in": "infrared", "gruneisen_parameter": 1.95, "slope_cm-1_per_GPa": 7.2, "kinetic_energy_and_motion": "O 96%; stretches Sc–O"}, {"frequency_cm-1": 529, "symmetry": "Eg", "allowed_in": "Raman", "gruneisen_parameter": 1.83, "slope_cm-1_per_GPa": 6.8, "kinetic_energy_and_motion": "O 97%; stretches Mo–O and Sc–O"}, {"frequency_cm-1": 532, "symmetry": "Eu", "allowed_in": "infrared", "gruneisen_parameter": 1.77, "slope_cm-1_per_GPa": 6.7, "kinetic_energy_and_motion": "O 92%; stretches Mo–O and Sc–O"}, {"frequency_cm-1": 542, "symmetry": "A2u", "allowed_in": "infrared", "gruneisen_parameter": 1.56, "slope_cm-1_per_GPa": 6.0, "kinetic_energy_and_motion": "O 94%; stretches Sc–O and Mo–O"}, {"frequency_cm-1": 773, "symmetry": "A2u", "allowed_in": "infrared", "gruneisen_parameter": 1.12, "slope_cm-1_per_GPa": 6.1, "kinetic_energy_and_motion": "O 92%; stretches Sc–O"}, {"frequency_cm-1": 781, "symmetry": "A1g", "allowed_in": "Raman", "gruneisen_parameter": 1.23, "slope_cm-1_per_GPa": 6.8, "kinetic_energy_and_motion": "O 99%; stretches Mo–O and Sc–O"}], "bulk_modulus_GPa": 142, "percent_change_of_axes_for_1_percent_of_volume": {"a": 0.33, "c": 0.34}}, "structure": {"cell": {"a": 5.819, "c": 7.14}, "sites": [["Ba", "1a", 0, 0, 0], ["Ba", "2d", "1/3", "2/3", 0.326], ["Sc", "2d", "1/3", "2/3", 0.8433], ["Mo", "1b", 0, 0, 0.5], ["O", "3e", 0.5, 0, 0], ["O", "6i", 0.157, 0.843, 0.6545]], "relaxed_in": "r²SCAN", "starting_structure": "a guess, made by putting other elements into another crystal's structure, and relaxing or resizing it with learned potentials"}, "ground_state": {"method": "r²SCAN", "program": "dft", "energy_above_hull_meV_per_atom": 0, "magnetic_order": "none"}, "notes_on_the_results": {"notes": ["A separate calculation of its harmonic spectrum, by frozen waves, found no imaginary mode at its own wavevectors."]}, "run_times": {"this_property": ["r²SCAN relaxation in a fixed cell, 5 runs (15 atoms, 243 k-points): from 6 s (2 steps) to 20 s (5 steps) on 16 vCPUs (AMD EPYC), summing to 71 s.", "r²SCAN DFPT Γ-point phonons with their ground state, 3 runs (15 atoms, 100 k-points): 30 to 39 s each on 16 vCPUs (Intel Xeon), summing to 99 s.", "Together these used 45 vCPU-minutes."]}}